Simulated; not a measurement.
{"material": "amorphous SiO₂/largely crystalline HfO₂ with an oxide layer of 75% Nb and 25% Sr", "family": "dipole layers between amorphous silica and largely crystalline hafnia", "design": {"dopant": "Sr", "codopant": "Nb", "share": 75}, "added_cations_1e14_per_cm2": {"Nb": 5.44, "Sr": 1.81}, "method": "Learned potentials made this structure. NEP89 quenched the two films, and PET-MAD relaxed them, and then, with every mass set to 25 u, melted the middle of the stack at 5000 K, held it at 3200 K for 4.5 ps, cooled it to 1400 K in 9 ps and then to 100 K, and relaxed it. r²SCAN at 500 eV (PAW, Γ point, dipole correction) then relaxed it for up to 12 steps, towards 0.12 eV/Å. Atoms tagged 0 stayed where the potentials put them, and those tagged 2 moved as one body. The undoped stacks' and crystalline oxides' values were calculated beforehand in the DFT code, with the same PAW files. A threshold shift is the vacuum step of a blank, which is the same stack with a layer of HfO₂, less this stack's.", "check_against_measurements": "This method missed its check: for six elements, differences between mean shifts were 0.32 V off, where 0.25 was allowed and predicting no change gives 0.44. That supports a large change's direction, and not its size. The other quantities are unchecked. No measured shift was compared for Nb. Measured with Sr alone, in other stacks: the most negative of five caps of unknown dose (Kirsch et al., Applied Physics Letters, 2008), whose shifts were 0.25 to 0.6 V in size (Sivasubramani et al., VLSI Symposium 2007).", "limits": "There is no silicon channel, gate metal or fixed charge, and the layer was put at the interface by hand. The potentials have no explicit long-range electrostatics. PET-MAD's energies favour large dipoles more than r²SCAN's do, so it probably exaggerates differences between layers. The slab's free faces can set its gap. The melt's height is fixed by an assumed volume for each oxide, which the added thickness mostly repeats.", "note": "This is one small glass. Its step scatters from glass to glass by 0.6 to 1.2 V, depending on the layer, so only the mean of many is a prediction. A state's shares are as the DFT code divides it among the atoms, and another division would give other shares.", "zero_of_the_shifts": "The blank only adds HfO₂ to HfO₂, which should shift nothing, yet its vacuum step lies 0.26 ± 0.05 V from that of the stack with no layer, for an unknown cause. So the zero of these shifts is unsure by about that much, and those from the blank were mostly more negative than the measured ones.", "threshold_shift_of_all_cells_V": {"mean": -0.516, "standard_error": 0.071, "cells": 128, "mean_from_the_stack_with_no_layer": -0.252}, "r2SCAN": {"vacuum_step_hafnia_less_silica_eV": -0.561, "slab_gap_eV": 3.253, "highest_filled_state_shares": {"O": 0.95, "Si": 0.0, "Hf": 0.03, "Sr": 0.0, "Nb": 0.01}, "lowest_empty_state_shares": {"O": 0.32, "Si": 0.0, "Hf": 0.05, "Sr": 0.0, "Nb": 0.63}, "threshold_shift_V": -0.804, "largest_force_left_eV_per_angstrom": 0.05, "dopants": {"Nb": {"effective_coordination_number": 5.11, "oxygen_bond_angstrom": 1.955, "share_of_its_oxygens_on_Si": 0.1, "share_of_its_oxygens_on_Hf": 0.77}, "Sr": {"effective_coordination_number": 5.26, "oxygen_bond_angstrom": 2.566, "share_of_its_oxygens_on_Si": 0.67, "share_of_its_oxygens_on_Hf": 0.33}}, "Si_O_Si_bridges": 45, "oxygens_on_one_Si": 7, "O_O_bonds": 0}, "structure_from_the_learned_potentials": {"cell_angstrom": [10.5, 10.5, 30.0], "elements": "O O O O O Si Si O Si Si Si Si O O O O O O Si O O O Si O Si Si O Si Si O O O O O O Si O O O O Si O O O O Si Si Si O O O Si Si Si O O O O O O O Si O O O Si O O Si Si O O Hf O O O Hf Hf O O O O Hf O O Hf O O Hf O Hf O O O Hf O O O O O Hf Hf O O O O O O O Hf O O O O O O O Hf Hf Hf Hf O O O O O Hf O O Hf Hf O O Hf Hf O O Hf Hf O Hf Hf O O O Sr O O O Sr O Nb O O O Nb Nb O O Nb O O Nb O O O Nb O O", "tags": "0001110111010010110000111011001110100011000101001010110000100111100011111221121121211121112222111222211222222112111211222111222222121121121112211111111111111111111111111", "positions_angstrom": [[0.65, 7.372, 8.84], [7.923, 1.244, 9.069], [8.606, 9.774, 6.056], [3.467, 2.702, 13.754], [0.25, 9.689, 10.631], [7.652, 6.991, 10.222], [7.054, 9.508, 6.499], [6.324, 7.586, 10.969], [8.669, 2.622, 9.298], [5.266, 6.652, 11.909], [3.577, 5.791, 7.431], [5.063, 2.558, 13.683], [9.646, 9.429, 8.364], [1.666, 3.479, 5.504], [8.927, 7.96, 10.335], [0.365, 2.667, 7.602], [10.183, 4.395, 11.64], [5.546, 1.127, 14.304], [6.63, 6.561, 7.234], [2.725, 1.775, 7.126], [2.504, 6.864, 6.832], [7.392, 6.573, 8.679], [2.224, 1.742, 12.989], [3.542, 1.072, 11.903], [6.878, 4.822, 13.998], [6.426, 0.661, 8.806], [5.485, 0.78, 10.17], [8.583, 4.354, 11.65], [10.016, 9.482, 6.796], [9.395, 3.806, 5.731], [10.056, 1.958, 9.873], [8.06, 5.758, 11.133], [5.573, 2.576, 12.123], [0.58, 0.2, 6.613], [8.019, 3.296, 10.599], [1.262, 1.297, 7.615], [8.175, 3.65, 8.044], [7.003, 2.709, 5.805], [1.223, 3.122, 13.445], [4.634, 5.54, 10.89], [0.353, 3.848, 6.456], [1.536, 0.612, 9.044], [5.041, 6.431, 7.523], [3.935, 3.137, 10.075], [3.737, 4.37, 6.685], [5.194, 0.474, 15.792], [5.783, 1.675, 6.114], [3.136, 2.977, 6.12], [7.713, 5.291, 15.326], [4.432, 2.27, 5.387], [9.823, 10.328, 15.514], [7.929, 3.869, 6.458], [3.397, 4.707, 10.272], [0.595, 0.79, 10.377], [6.676, 9.743, 8.072], [6.801, 7.912, 6.329], [5.627, 1.62, 7.749], [6.175, 0.134, 5.672], [4.286, 7.68, 12.562], [0.434, 5.36, 7.072], [0.163, 8.031, 6.379], [10.214, 8.556, 9.579], [1.168, 1.385, 11.738], [6.165, 5.877, 13.034], [4.212, 1.434, 16.586], [0.928, 6.899, 7.285], [2.892, 5.455, 8.862], [7.207, 5.324, 6.347], [4.581, 1.941, 10.979], [1.041, 4.464, 12.49], [2.202, 4.616, 11.358], [1.822, 0.693, 14.197], [0.112, 2.533, 19.173], [1.516, 0.153, 22.6], [10.26, 8.258, 24.61], [1.62, 2.376, 16.407], [4.799, 5.359, 17.239], [3.263, 1.57, 23.083], [10.262, 6.61, 20.966], [10.243, 4.074, 20.63], [6.765, 0.2, 24.555], [7.979, 1.345, 18.812], [10.261, 6.818, 23.086], [7.037, 7.897, 17.22], [3.251, 4.236, 16.675], [8.587, 5.212, 20.458], [5.012, 7.933, 22.796], [3.35, 1.19, 21.06], [1.684, 10.317, 20.442], [8.971, 3.838, 18.504], [5.013, 9.406, 24.185], [8.524, 5.404, 22.601], [3.262, 0.2, 24.556], [8.509, 7.93, 22.799], [3.189, 2.493, 18.021], [3.261, 6.082, 20.867], [6.702, 6.674, 20.978], [6.759, 8.259, 24.613], [5.012, 2.684, 22.793], [6.764, 5.449, 24.555], [5.013, 4.156, 24.184], [1.404, 5.332, 20.381], [8.401, 9.33, 18.788], [10.265, 5.449, 24.56], [3.263, 5.451, 24.558], [3.263, 8.26, 24.611], [8.524, 0.153, 22.601], [1.515, 5.403, 22.601], [10.265, 0.198, 24.558], [1.524, 4.361, 15.441], [10.219, 1.415, 20.793], [8.513, 2.681, 22.798], [10.18, 9.443, 20.66], [1.535, 8.857, 19.038], [1.494, 6.364, 16.022], [1.512, 7.931, 22.8], [6.789, 9.337, 20.783], [10.11, 7.959, 19.248], [3.261, 6.82, 23.085], [6.76, 6.82, 23.086], [1.513, 9.406, 24.186], [6.835, 4.093, 20.478], [1.046, 6.429, 18.778], [3.468, 9.28, 20.744], [5.017, 0.157, 22.6], [10.265, 3.009, 24.608], [8.513, 9.404, 24.185], [6.761, 3.01, 24.609], [1.516, 2.681, 22.796], [1.515, 4.155, 24.185], [8.439, 0.103, 20.482], [3.265, 3.009, 24.61], [8.447, 6.69, 19.123], [5.11, 5.358, 20.496], [6.762, 1.571, 23.085], [1.959, 9.543, 16.496], [6.604, 0.041, 16.475], [8.516, 4.155, 24.185], [6.415, 2.606, 19.191], [6.686, 1.396, 20.964], [8.536, 0.217, 17.089], [10.264, 1.568, 23.084], [5.014, 5.406, 22.599], [4.851, 1.336, 19.067], [10.137, 4.426, 16.057], [5.33, 9.687, 12.588], [5.777, 3.741, 14.509], [7.188, 8.304, 14.376], [10.272, 1.076, 17.662], [9.65, 6.983, 15.206], [1.878, 1.225, 18.971], [6.726, 8.021, 19.246], [4.516, 3.925, 19.068], [8.03, 4.059, 13.13], [1.754, 3.734, 19.103], [1.844, 7.69, 17.342], [1.019, 0.53, 15.947], [5.301, 9.157, 18.904], [3.514, 6.956, 17.616], [8.371, 3.883, 16.671], [6.504, 3.951, 17.448], [1.034, 5.516, 13.704], [4.876, 10.435, 20.508], [4.649, 9.484, 15.333], [8.3, 2.183, 16.158], [5.258, 6.416, 15.622], [6.012, 8.134, 15.703], [10.284, 8.054, 17.228], [5.624, 6.382, 18.842]]}, "structure_after_r2SCAN": {"cell_angstrom": [10.5, 10.5, 30.0], "elements": "O O O O O Si Si O Si Si Si Si O O O O O O Si O O O Si O Si Si O Si Si O O O O O O Si O O O O Si O O O O Si Si Si O O O Si Si Si O O O O O O O Si O O O Si O O Si Si O O Hf O O O Hf Hf O O O O Hf O O Hf O O Hf O Hf O O O Hf O O O O O Hf Hf O O O O O O O Hf O O O O O O O Hf Hf Hf Hf O O O O O Hf O O Hf Hf O O Hf Hf O O Hf Hf O Hf Hf O O O Sr O O O Sr O Nb O O O Nb Nb O O Nb O O Nb O O O Nb O O", "tags": "0001110111010010110000111011001110100011000101001010110000100111100011111221121121211121112222111222211222222112111211222111222222121121121112211111111111111111111111111", "positions_angstrom": [[0.65, 7.372, 8.84], [7.923, 1.244, 9.069], [8.606, 9.774, 6.056], [3.526, 2.831, 13.699], [0.274, 9.684, 10.63], [7.674, 7.001, 10.211], [7.054, 9.508, 6.499], [6.336, 7.592, 10.923], [8.674, 2.616, 9.284], [5.289, 6.639, 11.851], [3.577, 5.791, 7.431], [5.128, 2.668, 13.593], [9.646, 9.429, 8.364], [1.666, 3.479, 5.504], [8.922, 8.001, 10.328], [0.365, 2.667, 7.602], [10.222, 4.325, 11.521], [5.643, 1.204, 14.09], [6.63, 6.561, 7.234], [2.725, 1.775, 7.126], [2.504, 6.864, 6.832], [7.392, 6.573, 8.679], [2.304, 1.792, 12.932], [3.599, 1.168, 11.863], [6.978, 4.877, 13.928], [6.426, 0.661, 8.806], [5.506, 0.802, 10.169], [8.622, 4.343, 11.586], [10.016, 9.482, 6.796], [9.395, 3.806, 5.731], [10.052, 1.944, 9.877], [8.158, 5.772, 11.081], [5.581, 2.758, 12.019], [0.58, 0.2, 6.613], [8.001, 3.298, 10.56], [1.262, 1.297, 7.615], [8.175, 3.65, 8.044], [7.003, 2.709, 5.805], [1.272, 3.132, 13.369], [4.687, 5.522, 10.821], [0.353, 3.848, 6.456], [1.536, 0.612, 9.044], [5.041, 6.431, 7.523], [3.967, 3.145, 9.954], [3.737, 4.37, 6.685], [5.337, 0.471, 15.547], [5.783, 1.675, 6.114], [3.136, 2.977, 6.12], [7.923, 5.321, 15.186], [4.432, 2.27, 5.387], [10.085, 10.291, 15.349], [7.929, 3.869, 6.458], [3.44, 4.699, 10.228], [0.605, 0.789, 10.378], [6.676, 9.743, 8.072], [6.801, 7.912, 6.329], [5.627, 1.62, 7.749], [6.175, 0.134, 5.672], [4.274, 7.63, 12.502], [0.434, 5.36, 7.072], [0.163, 8.031, 6.379], [10.223, 8.562, 9.579], [1.23, 1.381, 11.706], [6.251, 5.871, 12.915], [4.345, 1.394, 16.358], [0.928, 6.899, 7.285], [2.892, 5.455, 8.862], [7.207, 5.324, 6.347], [4.628, 2.018, 10.921], [1.06, 4.451, 12.392], [2.254, 4.576, 11.304], [2.01, 0.727, 14.132], [0.418, 2.561, 18.907], [1.815, 0.188, 22.313], [10.559, 8.294, 24.324], [1.766, 2.43, 16.326], [5.092, 5.346, 16.954], [3.562, 1.605, 22.797], [10.567, 6.63, 20.69], [10.553, 4.102, 20.343], [7.064, 0.235, 24.268], [8.145, 1.291, 18.514], [10.56, 6.854, 22.8], [7.425, 7.993, 16.928], [3.532, 4.208, 16.463], [8.894, 5.218, 20.186], [5.311, 7.968, 22.51], [3.644, 1.228, 20.755], [1.972, 10.312, 20.177], [9.165, 3.767, 18.309], [5.312, 9.441, 23.898], [8.822, 5.44, 22.314], [3.561, 0.236, 24.27], [8.808, 7.966, 22.512], [3.481, 2.507, 17.847], [3.564, 6.144, 20.585], [6.978, 6.76, 20.684], [7.058, 8.294, 24.326], [5.311, 2.719, 22.506], [7.063, 5.484, 24.269], [5.312, 4.191, 23.897], [1.719, 5.358, 20.122], [8.705, 9.321, 18.547], [10.564, 5.485, 24.274], [3.562, 5.486, 24.271], [3.562, 8.296, 24.324], [8.823, 0.188, 22.314], [1.814, 5.438, 22.314], [10.564, 0.234, 24.271], [1.764, 4.344, 15.286], [10.483, 1.461, 20.51], [8.812, 2.717, 22.511], [10.474, 9.478, 20.385], [1.85, 8.806, 18.835], [1.817, 6.346, 15.785], [1.811, 7.966, 22.513], [7.075, 9.379, 20.505], [10.407, 7.966, 18.992], [3.56, 6.856, 22.799], [7.059, 6.855, 22.8], [1.812, 9.441, 23.899], [7.124, 4.159, 20.245], [1.329, 6.4, 18.505], [3.781, 9.304, 20.477], [5.316, 0.192, 22.313], [10.564, 3.044, 24.321], [8.812, 9.44, 23.899], [7.06, 3.045, 24.323], [1.814, 2.717, 22.51], [1.814, 4.19, 23.898], [8.731, 0.13, 20.199], [3.564, 3.044, 24.323], [8.752, 6.686, 18.848], [5.412, 5.422, 20.207], [7.061, 1.607, 22.798], [2.255, 9.546, 16.338], [6.773, 0.015, 16.168], [8.815, 4.19, 23.898], [6.703, 2.649, 18.977], [6.99, 1.441, 20.7], [8.718, 0.202, 16.827], [10.563, 1.603, 22.797], [5.313, 5.441, 22.312], [5.162, 1.348, 18.789], [10.378, 4.464, 15.935], [5.256, 9.681, 12.469], [5.859, 3.816, 14.466], [7.34, 8.368, 14.068], [10.459, 1.013, 17.494], [9.952, 6.986, 14.984], [2.131, 1.19, 18.683], [7.037, 8.042, 18.966], [4.816, 3.937, 18.862], [8.083, 4.038, 13.06], [2.09, 3.723, 18.922], [2.156, 7.675, 17.113], [1.239, 0.518, 15.89], [5.596, 9.153, 18.606], [3.812, 6.917, 17.38], [8.62, 3.86, 16.452], [6.761, 3.911, 17.206], [1.049, 5.537, 13.559], [5.179, 10.449, 20.218], [4.821, 9.489, 15.048], [8.557, 2.164, 15.893], [5.562, 6.485, 15.412], [6.287, 8.227, 15.482], [10.613, 8.036, 16.985], [5.976, 6.381, 18.516]]}, "run_times": ["melt and quench of 2 cells with the learned potential PET-MAD, 64 runs (169 atoms): 2,205 to 4,944 s each on 4 vCPUs (AMD EPYC, Intel Xeon).", "r²SCAN relaxation, 128 runs (169 atoms): 111 to 1,099 s each on 16 vCPUs (AMD EPYC, Intel Xeon).", "HSE06 single point, 4 runs (169 atoms): 455 to 618 s each on 16 vCPUs (AMD EPYC)."]}